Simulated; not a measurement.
{"formula": "Cr4As3", "space_group": "Cm", "property": "electric field gradients and quadrupole couplings", "method": {"name": "r²SCAN", "program": "dft", "known_error": "In our tests on 74 crystals, none a known magnet or with a U, 83 quadrupole couplings lay typically 10% from the measured ones, but small ones can be far off, and in four salts with nearly degenerate d orbitals Fe's Mössbauer splittings were mostly 1.6 to 3 times too large."}, "notes": ["The gradients are for atoms at rest. Vzz is the tensor's principal value of largest size. A coupling is the size of eQVzz/h, for the isotope's tabulated quadrupole moment Q (Stone, IAEA, INDC(NDS)-0833, 2021). A site's number counts its element's sites in the structure's order.", "The gradients are those of the magnetic state, whose order, uneven filling of the orbitals or slight distortion can give a site a gradient or an asymmetry that the structure's symmetry forbids. Where it makes a site's atoms differ, the largest is given. An NQR line leaves out the hyperfine field of that order, which would split it.", "The remaining notes are on the crystal's structure and ground state.", "r²SCAN puts the magnetic metals Cr, Fe and Co too low in energy beside many of their compounds, so one that has been made can seem unstable, most of all where that element is among its competing phases.", "r²SCAN can give a metal moments that are too large, or that the real one lacks, and can choose the wrong order.", "r²SCAN's large moments on Cr made several metals' volumes over 5% too large in our tests."], "caution": "Some of these results are doubtful; see the notes after them.", "structure": {"cell": {"a": 13.219, "b": 3.666, "c": 9.671, "beta": 103.64}, "sites": [["Cr", "2a", 0, 0, 0], ["Cr", "2a", 0.0008, 0, 0.5097], ["Cr", "2a", 0.223, 0, 0.654], ["Cr", "2a", 0.3509, 0, 0.0442], ["Cr", "2a", 0.4364, 0, 0.7728], ["Cr", "2a", 0.5667, 0, 0.214], ["Cr", "2a", 0.6565, 0, 0.9545], ["Cr", "2a", 0.7757, 0, 0.3352], ["As", "2a", 0.0716, 0, 0.7779], ["As", "2a", 0.1889, 0, 0.1516], ["As", "2a", 0.3605, 0, 0.5064], ["As", "2a", 0.6364, 0, 0.4847], ["As", "2a", 0.8137, 0, 0.8389], ["As", "2a", 0.936, 0, 0.2311]], "relaxed_in": "r²SCAN", "starting_structure": "a measured one from the Crystallography Open Database"}, "values": {"sites": {"Cr1": {"Vzz_1e21_V_per_m2": -3.8, "asymmetry": 0.23, "isotope": "53Cr", "quadrupole_coupling_size_MHz": 13.8, "highest_NQR_line_MHz": 6.95}, "Cr2": {"Vzz_1e21_V_per_m2": -1.51, "asymmetry": 0.26, "isotope": "53Cr", "quadrupole_coupling_size_MHz": 5.46, "highest_NQR_line_MHz": 2.76}, "Cr3": {"Vzz_1e21_V_per_m2": -0.99, "asymmetry": 0.29, "isotope": "53Cr", "quadrupole_coupling_size_MHz": 3.61, "highest_NQR_line_MHz": 1.83}, "Cr4": {"Vzz_1e21_V_per_m2": -3.39, "asymmetry": 0.01, "isotope": "53Cr", "quadrupole_coupling_size_MHz": 12.3, "highest_NQR_line_MHz": 6.16}, "Cr5": {"Vzz_1e21_V_per_m2": -3.72, "asymmetry": 0.14, "isotope": "53Cr", "quadrupole_coupling_size_MHz": 13.5, "highest_NQR_line_MHz": 6.77}, "Cr6": {"Vzz_1e21_V_per_m2": -3.07, "asymmetry": 0.37, "isotope": "53Cr", "quadrupole_coupling_size_MHz": 11.1, "highest_NQR_line_MHz": 5.69}, "Cr7": {"Vzz_1e21_V_per_m2": -3.02, "asymmetry": 0.08, "isotope": "53Cr", "quadrupole_coupling_size_MHz": 11.0, "highest_NQR_line_MHz": 5.49}, "Cr8": {"Vzz_1e21_V_per_m2": -1.3, "asymmetry": 0.76, "isotope": "53Cr", "quadrupole_coupling_size_MHz": 4.71, "highest_NQR_line_MHz": 2.57}, "As1": {"Vzz_1e21_V_per_m2": 2.41, "asymmetry": 0.36, "Vzz_axis": "at 16° to its shortest bond (to Cr)", "isotope": "75As", "quadrupole_coupling_size_MHz": 18.1, "highest_NQR_line_MHz": 9.23}, "As2": {"Vzz_1e21_V_per_m2": 2.93, "asymmetry": 0.59, "Vzz_axis": "towards a neighbouring Cr", "isotope": "75As", "quadrupole_coupling_size_MHz": 22.1, "highest_NQR_line_MHz": 11.7}, "As3": {"Vzz_1e21_V_per_m2": -1.86, "asymmetry": 0.85, "Vzz_axis": "towards a neighbouring Cr", "isotope": "75As", "quadrupole_coupling_size_MHz": 14.0, "highest_NQR_line_MHz": 7.79}, "As4": {"Vzz_1e21_V_per_m2": -3.92, "asymmetry": 0.23, "Vzz_axis": "along c", "isotope": "75As", "quadrupole_coupling_size_MHz": 29.5, "highest_NQR_line_MHz": 14.9}, "As5": {"Vzz_1e21_V_per_m2": 2.34, "asymmetry": 0.47, "Vzz_axis": "at 13° to its shortest bond (to Cr)", "isotope": "75As", "quadrupole_coupling_size_MHz": 17.6, "highest_NQR_line_MHz": 9.12}, "As6": {"Vzz_1e21_V_per_m2": 3.31, "asymmetry": 0.12, "Vzz_axis": "towards a neighbouring Cr", "isotope": "75As", "quadrupole_coupling_size_MHz": 24.9, "highest_NQR_line_MHz": 12.5}}}, "ground_state": {"method": "r²SCAN", "program": "dft", "energy_above_hull_meV_per_atom": 40, "magnetic_order": "antiferromagnetic"}, "notes_on_the_results": {"notes": ["By Löwdin's projections, As2's p orbital along the axis of Vzz holds 1.31 electrons, and the two across it 1.36 each on average; As4's p orbital along the axis of Vzz holds 1.34 electrons, and the two across it 1.28 each on average; As6's p orbital along the axis of Vzz holds 1.30 electrons, and the two across it 1.31 each on average. These counts move charge from anions to cations, so they compare only between sites with like neighbours, and to about 0.03 electron. In our tests an imbalance of under 0.2 electron followed the gradient poorly.", "At Cr1, Cr2, Cr3, Cr4, Cr5, Cr6, Cr7 and Cr8, a coarser mesh of k-points may change the gradient by up to a quarter, or by 0.04 × 10²¹ V/m² where it is small.", "Where the asymmetry is near 1, Vzz's sign and axis say little.", "The remaining notes are on the crystal's structure and ground state.", "Its volume ends 7% larger than in the measured structure from which it began, which is beyond the usual error.", "Against the structure on which the magnetic orders were first compared, the lowest one's relaxation strains the crystal by up to 3.5% and shifts atoms by up to 0.11 Å."]}, "run_times": {"this_property": ["r²SCAN single point with electric field gradients, 2 runs (28 atoms, spin-polarised): 2.5 min (240 k-points) and 2.8 min (144 k-points) on 16 vCPUs (AMD EPYC).", "r²SCAN single point (28 atoms, 216 k-points, spin-polarised): 3.1 min on 16 vCPUs (AMD EPYC).", "Together these used 2.2 vCPU-hours."]}}